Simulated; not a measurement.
{"formula": "ZrTiNi2Sn2", "space_group": "Pm", "property": "spin–orbit splittings at the band edges", "method": {"name": "r²SCAN with spin–orbit coupling", "program": "dft", "known_error": "In our tests on 11 semiconductors with no atom heavier than tellurium, r²SCAN's split-off energies were typically 5% under the measured ones (in Carrier and Wei, arXiv:cond-mat/0403409), while its gaps are usually too narrow, and its spin splittings have had only one test against measurement (Sakano et al., arXiv:1205.3005)."}, "notes": ["The bands, and so the gap, were made self-consistent with spin–orbit coupling, with no atom moved.", "The remaining notes are on the crystal's structure and ground state.", "In an intermetallic compound, boride, carbide or silicide of a transition metal, the gap in r²SCAN can be too wide as well as too narrow."], "structure": {"cell": {"a": 8.508, "b": 4.253, "c": 12.756, "beta": 109.45}, "sites": [["Zr", "1a", 0, 0, 0], ["Zr", "1a", 0.25, 0, 0.5004], ["Zr", "1a", 0.5008, 0, 0.0019], ["Zr", "1b", 0.1253, 0.5, 0.7502], ["Ti", "1a", 0.7484, 0, 0.4987], ["Ti", "1b", 0.3758, 0.5, 0.2516], ["Ti", "1b", 0.6238, 0.5, 0.7486], ["Ti", "1b", 0.8745, 0.5, 0.2502], ["Ni", "1a", 0.1868, 0, 0.8753], ["Ni", "1a", 0.4401, 0, 0.3734], ["Ni", "1a", 0.6869, 0, 0.8717], ["Ni", "1a", 0.9326, 0, 0.3735], ["Ni", "1b", 0.0639, 0.5, 0.1308], ["Ni", "1b", 0.3183, 0.5, 0.626], ["Ni", "1b", 0.5668, 0.5, 0.1313], ["Ni", "1b", 0.8066, 0.5, 0.6217], ["Sn", "1a", 0.1254, 0, 0.2518], ["Sn", "1a", 0.3811, 0, 0.7505], ["Sn", "1a", 0.6267, 0, 0.2537], ["Sn", "1a", 0.8661, 0, 0.7447], ["Sn", "1b", 0.2527, 0.5, 0.0057], ["Sn", "1b", 0.5043, 0.5, 0.4978], ["Sn", "1b", 0.7501, 0.5, 0.0002], ["Sn", "1b", 0.9915, 0.5, 0.4966]], "relaxed_in": "r²SCAN", "starting_structure": "a calculated one from the Open Quantum Materials Database"}, "values": {"r²SCAN_gap_without_the_coupling_eV": 0.56, "r²SCAN_gap_with_the_coupling_eV": 0.56, "valence_top_at": "Γ", "conduction_bottom_at": "Γ", "valence_spin_splitting_meV": 0, "valence_spin_splitting_coefficient_α_eV_Å": "under 0.05", "conduction_spin_splitting_meV": 0, "conduction_spin_splitting_coefficient_α_eV_Å": 0.17}, "ground_state": {"method": "r²SCAN", "program": "dft", "energy_above_hull_meV_per_atom": 14, "magnetic_order": "none"}, "notes_on_the_results": {"notes": ["Without the coupling, the valence edge at Γ has three levels within 5.4 meV. With it, the second pair of levels there lies 3.3 meV lower than the first, and the third 26 meV lower. The closest fit to one threefold level has a split-off energy of 24 meV. That doesn't count as a value, since unrelated levels can fit so small an energy by chance.", "Without the coupling, the conduction edge isn't a threefold level that lies clear of the other bands, so it gets no split-off energy.", "Spins at the valence edge: the band's two branches lie within 1 meV of each other. Near Γ they have no splitting that is linear in k, or one with a coefficient under 0.05 eV Å. The fit gives about 0.022, which is too small to be resolved here.", "Spins at the conduction edge: the band's two branches lie within 1 meV of each other. Near Γ they part by 2αk, with a linear coefficient α of 0.17 eV Å across [1 0 2] and next to nothing along it. The spins turn the opposite way to k as k goes round the point, in Dresselhaus's pattern. Their component along any one axis makes up at most 50% of their squared length, with each direction of k weighted by its splitting squared. Rashba's pattern makes up 0% of the spins' squared length, with the same weights."]}, "run_times": {"this_property": ["r²SCAN+SOC single point with band energies (24 atoms, 48 k-points, with a search for the band edges over many further k-points): 4.3 min on 16 vCPUs (AMD EPYC)."]}}